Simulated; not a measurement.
{"formula": "SrNb2V2O11", "space_group": "Cm", "property": "surface energy and band edges", "of": {"face": "(1 0 -1)", "terminations": ["half a plane of O, with Sr at 0.31 Å beneath it as cut", "half a plane of O, with VO3 at 1.57 Å beneath it as cut"]}, "method": {"name": "r²SCAN on a slab", "program": "dft"}, "notes": ["The cut leaves half of one plane on each side, and a face that ends in a whole plane can have very different values.", "The cut breaks 4.9 Nb–O (1.90 to 2.07 Å) and 4.9 Sr–O (2.58 to 2.61 Å) bonds per nm², for the two new faces together.", "The slab's two sides differ, so its energy and stress are their means, and any pair of numbers is in the order of the terminations.", "The slab is bare and stoichiometric. A learned potential (PET-OMat) chose its cut.", "The remaining notes are on the crystal's structure and ground state.", "In our tests on thirteen oxides of pentavalent V, the gap in r²SCAN was from 13% narrower than the measured one to 30% wider, and more often wider."], "caution": "Some of these results are doubtful; see the notes after them.", "values": {"mean_surface_energy_J_per_m2": null, "ionisation_energy_eV": null, "electron_affinity_eV": null}, "structure": {"cell": {"a": 9.526, "b": 5.552, "c": 9.504, "beta": 109.22}, "sites": [["Sr", "2a", 0, 0, 0], ["Nb", "2a", 0.0863, 0, 0.3896], ["Nb", "2a", 0.8271, 0, 0.6116], ["V", "2a", 0.3659, 0, 0.185], ["V", "2a", 0.5735, 0, 0.8157], ["O", "2a", 0.2326, 0, 0.2714], ["O", "2a", 0.2718, 0, 1.0063], ["O", "2a", 0.5986, 0, -0.0057], ["O", "2a", 0.7466, 0, 0.7896], ["O", "2a", 0.9269, 0, 0.4687], ["O", "4b", 0.192, 0.2505, 0.5164], ["O", "4b", 0.4745, 0.2593, 0.2262], ["O", "4b", 0.4743, 0.2592, 0.7445]], "relaxed_in": "r²SCAN", "starting_structure": "a calculated one from the Open Quantum Materials Database", "slab": {"atoms": 160, "thickness_A": 19.4, "surface_cell": {"a": 11.02, "b": 11.1, "gamma": 90.0}}}, "ground_state": {"method": "r²SCAN", "program": "dft", "energy_above_hull_meV_per_atom": 0, "magnetic_order": "none"}, "notes_on_the_results": {"notes": ["As cut, the slab has an electric field inside, from a polar cut or from charge that passes between its sides, and it wasn't relaxed. Another termination of this face needn't have one. Such a field tilts a slab's levels, and makes its energy depend on its thickness. So its figures are unreliable, and none is given as a value."], "on_the_method": {"known_error": "None applies, since it gives no value."}}, "run_times": {"this_property": ["The learned potential PET-OMat, first guess at the structure, which DFT may not use (16 atoms): 14 s on 4 vCPUs (Intel Xeon).", "The learned potential PET-OMat, screening and relaxations of candidate slabs, 6 runs (at most 128 atoms): from 4.5 min (1 face) to 19 min (13 faces) on 16 vCPUs, summing to 47 min.", "r²SCAN single point, 20 runs: from 15 s (32 atoms, 36 k-points) to 15 min (160 atoms, 25 k-points, cell with vacuum) on 16 vCPUs (AMD EPYC), summing to 64 min.", "r²SCAN single point, 4 runs (16 atoms): from 22 s (56 k-points) to 35 s (72 k-points) on 4 vCPUs (AMD EPYC), summing to 1.8 min.", "r²SCAN single point with band energies (16 atoms, 32 k-points, bands at 1 k-point): 11 s on 4 vCPUs (AMD EPYC).", "HSE06 single point (16 atoms, 32 k-points): 21 s on 16 vCPUs (AMD EPYC).", "Together these used 30 vCPU-hours.", "These runs were for 7 cuts of its faces together."]}}